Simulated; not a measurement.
{"formula": "Ti8BiSb2", "space_group": "C2/m", "property": "Mössbauer parameters", "of": {"nucleus": "121Sb"}, "method": {"name": "r²SCAN", "program": "dft", "known_error": "In our tests its isomer shifts missed 16 measured ones by 0.5 mm/s on average, and its quadrupole couplings missed 83 measured ones of various elements, three of them Sb's, by 10% in the median."}, "notes": ["The parameters are for atoms at rest. Velocities are for the γ ray of 37.13 keV. The coupling is eQVzz, for the ground level's tabulated quadrupole moment Q of −543 mb (Stone, IAEA, INDC(NDS)-0833, 2021).", "The hyperfine field rests on the calculated magnetic order, leaves out its orbital and dipolar parts, and isn't given as a value. At Sb in Pd₂MnSb it was 15% too large (Phys. Rev. C 13, OSTI 7362589).", "The isomer shift is against InSb, from the density at the nucleus by a straight line that is fitted to the measured shifts of 16 sites. In our tests that line put InSb itself at +0.47 mm/s, and not at zero. How well it ranks similar crystals hasn't been tested.", "Spin–orbit coupling is left out, which can move the gradients at and beside Bi and Sb. In our tests it moved some heavy elements' by next to nothing, and Bi's in Bi₂Se₃ by over half.", "The gradients are those of the magnetic state, whose order, uneven filling of the orbitals or slight distortion can give a site a gradient or an asymmetry that the structure's symmetry forbids.", "The remaining notes are on the crystal's structure and ground state.", "r²SCAN can give a metal moments that are too large, or that the real one lacks, and can choose the wrong order."], "caution": "The crystal's structure or ground state is in some doubt; see the notes after the results.", "structure": {"cell": {"a": 16.258, "b": 3.82, "c": 7.162, "beta": 110.89}, "sites": [["Ti", "4i", 0.0791, 0, 0.4576], ["Ti", "4i", 0.1777, 0, 0.928], ["Ti", "4i", 0.351, 0, 0.7774], ["Ti", "4i", 0.4558, 0, 0.2587], ["Bi", "2a", 0, 0, 0], ["Sb", "4i", 0.2939, 0, 0.3333]], "relaxed_in": "r²SCAN", "starting_structure": "a calculated one from the Alexandria database"}, "values": {"sites": {"Sb": {"isomer_shift_mm_per_s": 1.94, "quadrupole_coupling_mm_per_s": -2.01, "Vzz_1e21_V_per_m2": 4.58, "asymmetry": 0.26, "Vzz_axis": "towards a neighbouring Ti", "contact_hyperfine_field_T": null}}}, "ground_state": {"method": "r²SCAN", "program": "dft", "energy_above_hull_meV_per_atom": 75, "magnetic_order": "antiferromagnetic"}, "notes_on_the_results": {"notes": ["At Sb the calculation gives a contact hyperfine field of size 4.8 T.", "By Löwdin's projections, Sb's valence shell holds 1.56 s and 3.92 p electrons, of which the p orbital along the axis of Vzz holds 1.29 electrons, and the two across it 1.32 each on average. These counts move charge from anions to cations, so they compare only between sites with like neighbours, and to about 0.03 electron. In our tests an imbalance of under 0.2 electron followed the gradient poorly. In a few test crystals an s electron was worth about −19 mm/s of shift, and a p electron +1.", "The remaining notes are on the crystal's structure and ground state.", "In its magnetic order, a distortion strains the crystal by up to 0.2% and shifts atoms by up to 0.01 Å, which is averaged out in the structure that is given."]}, "run_times": {"this_property": ["r²SCAN single point with electric field gradients, 2 runs (22 atoms, spin-polarised): 3.2 min (245 k-points) and 6.7 min (486 k-points) on 16 vCPUs (AMD EPYC).", "r²SCAN single point (22 atoms, 240 k-points, spin-polarised): 3.5 min on 16 vCPUs (AMD EPYC).", "Together these used 3.6 vCPU-hours."]}}